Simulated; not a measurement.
{"formula": "CaMnF5", "space_group": "P2_1/c", "property": "refractive index and optical absorption", "method": {"name": "r²SCAN+U by independent particles, moved to HSE06's gap, without excitons, local fields, phonons or spin–orbit coupling", "program": "dft", "known_error": "We have no test on magnets, and in our tests on 54 other crystals with direct gaps over 1.2 eV, it missed the refractive index measured below the gap by 3% on average."}, "notes": ["In a magnet one shift for all transitions is crude, and those within an ion's own shell, which colour many such crystals, are missing.", "The onsets share the error of HSE06's gap. In our tests on 44 magnetic insulators of 3d metals, HSE06 missed the measured gap, mostly an edge of absorption, by 0.7 eV on average, and was usually too wide.", "Coordinates of k are in the reciprocal axes of the conventional cell.", "The remaining notes are on the crystal's structure and ground state.", "In our tests on five chlorides and bromides, the gap in r²SCAN with a U was up to 1.5 eV too narrow. We have tested no fluoride, whose gap may be several eV too narrow.", "r²SCAN+U can choose the wrong magnetic order, or give one to a crystal that really has none."], "caution": "Some of these results are doubtful; see the notes after them.", "values": {"refractive_index_at_long_wavelengths": 1.48, "electronic_permittivity": 2.18, "refractive_index_at_589_nm": 1.49, "refractive_index_at_589_nm_by_polarisation": {"along c": 1.44, "perpendicular to the bc plane": 1.51, "along b": 1.52}, "birefringence_at_long_wavelengths": 0.072, "birefringence_at_589_nm": 0.077, "abbe_number": 56, "onset_of_direct_absorption_at_1_per_μm_eV": 5.89, "onset_above_band_gap_eV": 1.92, "onset_of_direct_absorption_at_10_per_μm_eV": 6.39, "direct_absorption_at_589_nm_per_μm": 0, "efficiency_of_an_ideal_solar_cell_0.5_μm_thick_by_direct_absorption_percent": 0.0}, "structure": {"cell": {"a": 5.425, "b": 9.94, "c": 7.934, "beta": 111.22}, "sites": [["Ca", "4e", 0.0292, 0.0196, 0.255], ["Mn", "4e", 0.3804, 0.2468, 0.5981], ["F", "4e", 0.1, 0.1205, 0.5562], ["F", "4e", 0.1361, 0.1123, 0.0034], ["F", "4e", 0.324, 0.1949, 0.3333], ["F", "4e", 0.3429, 0.6358, 0.364], ["F", "4e", 0.3874, 0.6085, 0.8075]], "relaxed_in": "r²SCAN+U (U = 1.7 eV on Mn)", "starting_structure": "a calculated one from the Alexandria database"}, "ground_state": {"method": "r²SCAN+U", "program": "dft", "energy_above_hull_meV_per_atom": 0, "magnetic_order": "antiferromagnetic"}, "notes_on_the_results": {"notes": ["Every transition is moved up by 1.85 eV, which makes the least direct gap 3.97 eV, as in HSE06. That is also its band gap, to within 0.02 eV.", "The transition across r²SCAN+U's least direct gap, at the zone-boundary point k = (0.5, 0, −0.5), is forbidden or nearly so: its Kane energy 2|p|²/m is under 0.01 eV. No transition at that point up to 3.0 eV higher has a mean Kane energy of 1 eV.", "Direct absorption that is under 1 per μm, but can still matter in a thick piece, begins at the least direct gap of 3.97 eV.", "Some polarisation reaches 1 per μm at 4.01 eV, but from 4.32 to 5.66 eV none does, and only at 6.30 eV do they all. The first polarisation lies along b and the last along b, 0° apart. In between, the strongest absorption falls back to 0.00 per μm, at 4.49 eV.", "Up to 11 eV, the mean ε₂, smoothed by 0.1 eV, has 6 peaks, of which the lowest in energy and the most prominent are 0.42 at 6.4 eV, 1.3 at 7.3 eV, 1.8 at 8.4 eV and 1.7 at 9.1 eV.", "A weaker band lies below the main absorption, and the onset at 1 per μm may be either's."]}, "run_times": {"this_property": ["HSE06 single point with band energies (28 atoms, 24 k-points, bands at 7 k-points, spin-polarised): 84 s on 16 vCPUs (Intel Xeon).", "r²SCAN+U single point with independent-particle optics (28 atoms, 108 k-points, 245 bands, k·p interpolation between the k-points, spin-polarised): 8.7 min on 16 vCPUs (AMD EPYC).", "r²SCAN+U single point with independent-particle optics (28 atoms, 108 k-points, 1 k-point for the optics, 80 empty bands, spin-polarised): 2.4 min on 16 vCPUs (Intel Xeon).", "Together these used 3.3 vCPU-hours."]}}